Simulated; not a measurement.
{"formula": "IrSi4P4", "space_group": "P1", "property": "relaxed structure and formation energy", "method": {"name": "r²SCAN", "program": "dft", "known_error": "On compounds other than oxides and halides in our tests, it missed measured formation enthalpies by 0.06 eV per atom and volumes by 1.6% on average. Its competing phases and elements may have used any of our builds. Put on one zero, their energies agreed within 0.13 meV per atom in nine of ten, but about one magnetic run in fifty ended in another state."}, "notes": ["A learned potential took the relaxation's first steps, and DFT finished it. No distortion of lower symmetry was looked for, except any that an order of spins or orbitals brings, so the crystal may be unstable against one.", "The values with spin–orbit coupling rest on a further run, with no atom moved. All the others leave it out.", "The hull is built from a list of measured and predicted phases of these elements, in the same method. Most of those were relaxed by a learned potential and then loosely by DFT, which in a few left the potential's cell as it was.", "In our tests the cohesive energies of 22 transition metals missed by 0.4 eV per atom on average, and a compound carries its elements' errors in proportion.", "The states at the Fermi level are averaged over about 0.1 eV.", "A label such as Si1 counts that element's sites, in the structure's order.", "The formation energy is relative to fcc Ir, diamond Si and black P (measured enthalpies usually start from red P or else from white P, which lies higher).", "Our list of phases has no other structure of this formula, so none was compared."], "structure": {"cell": {"a": 4.952, "b": 5.688, "c": 6.163, "alpha": 84.43, "beta": 68.28, "gamma": 70.84}, "sites": [["Ir", "1a", 0, 0, 0], ["Si", "1a", 0.2274, 0.3574, 0.4318], ["Si", "1a", 0.3523, 0.5962, 0.8905], ["Si", "1a", 0.6699, 0.776, 0.2339], ["Si", "1a", 0.8393, 0.979, 0.6896], ["P", "1a", 0.1638, 0.0229, 0.3217], ["P", "1a", 0.3381, 0.2366, 0.7597], ["P", "1a", 0.6213, 0.4185, 0.1278], ["P", "1a", 0.7628, 0.648, 0.5737]], "relaxed_in": "r²SCAN", "before_relaxation": {"source": "a calculated one from the Alexandria database", "space_group": "P1", "cell": {"a": 4.952, "b": 5.718, "c": 6.157, "alpha": 84.37, "beta": 68.99, "gamma": 71.53}, "sites": [["Ir", "1a", 0, 0, 0], ["Si", "1a", 0.2246, 0.3611, 0.4281], ["Si", "1a", 0.3466, 0.5971, 0.8912], ["Si", "1a", 0.6652, 0.7767, 0.2348], ["Si", "1a", 0.8339, 0.9801, 0.6883], ["P", "1a", 0.1623, 0.022, 0.3224], ["P", "1a", 0.3357, 0.2357, 0.7585], ["P", "1a", 0.6253, 0.4156, 0.1263], ["P", "1a", 0.7586, 0.6458, 0.5756]]}}, "values": {"formation_energy_eV_per_atom": -0.355, "energy_above_hull_meV_per_atom": 100, "cohesive_energy_eV_per_atom": 4.73, "band_gap_eV": 0.0, "states_at_fermi_level_per_eV_per_atom": 0.38, "unenhanced_sommerfeld_coefficient_mJ_per_K2_per_mol_of_atoms": 0.9, "density_g_per_cm3": 4.67, "volume_Å3_per_atom": 16.92, "magnetic_order": "none", "formation_energy_with_spin_orbit_eV_per_atom": -0.352, "band_gap_with_spin_orbit_eV": 0.0, "states_at_fermi_level_with_spin_orbit_per_eV_per_atom": 0.37, "dimensions_of_bonding": 3, "is_polar": true, "nearest_neighbours_Å": {"Si–P": 2.23, "Ir–Si": 2.35}, "neighbours": {"Ir": "3 Si (1 at 2.35, 1 at 2.36 and 1 at 2.37 Å) and 3 P (1 at 2.43, 1 at 2.46 and 1 at 2.48 Å)", "Si1": "4 P (1 at 2.23, 2 at 2.25 and 1 at 2.27 Å) [SiP₄ tetrahedron, angles 102 to 124°]", "Si2, Si3 and Si4": "3 P at 2.26 to 2.33 Å and 1 Ir at 2.35 to 2.37 Å [SiP₃, with angles of 92 to 112°]", "P1, P2 and P3": "3 Si at 2.23 to 2.33 Å and 1 Ir at 2.43 to 2.48 Å", "P4": "4 Si at 2.25 to 2.32 Å"}, "shortest_distances_of_other_pairs_Å": {"Si–Si": 3.13}, "lowest_mixture_of_other_formulas": [{"formula": "IrSi3P3", "space_group": "Cm", "share_of_atoms": 0.778, "formation_energy_eV_per_atom": -0.533, "structure_is_from": "our own calculations"}, {"formula": "SiP", "space_group": "Cmc2_1", "share_of_atoms": 0.222, "formation_energy_eV_per_atom": -0.182, "structure_is_from": "the Materials Project"}], "energy_above_that_mixture_meV_per_atom": 100}, "notes_on_the_results": {"notes": ["Through its 3 P, Ir shares corners with 9 Si. Through its 4 P, Si1 shares corners with 3 Ir and 9 Si (Si–P–Si 92 to 125°). Through their 3 P, Si2 to Si4 each share corners with 2 Ir and 7 Si (Si–P–Si 92 to 125°).", "No lower state came from starting with parallel or opposed spins."]}, "run_times": {"relaxation_and_ground_state": ["The learned potential PET-MAD, first guess at the structure, which DFT may not use (9 atoms): 13 s on 4 vCPUs (AMD EPYC).", "r²SCAN single point (9 atoms, 75 k-points, spin-polarised): 18 s on 4 vCPUs (AMD EPYC).", "r²SCAN single point, 11 runs: from 6 s (9 atoms, 245 k-points, light settings) to 21 s (18 atoms, 140 k-points, spin-polarised, light settings) on 16 vCPUs (AMD EPYC), summing to 2.2 min.", "r²SCAN relaxation (9 atoms, 280 k-points, 10 steps): 28 s on 16 vCPUs (AMD EPYC).", "r²SCAN single point with band energies (9 atoms, 320 k-points, bands at 817 k-points): 24 s on 16 vCPUs (AMD EPYC).", "r²SCAN single point with density of states (9 atoms, 150 k-points, 1,200-point k-mesh for the density of states): 12 s on 16 vCPUs (AMD EPYC).", "r²SCAN+SOC single point with density of states (9 atoms, 150 k-points, 1,200-point k-mesh for the density of states): 37 s on 16 vCPUs (AMD EPYC).", "Together these used 64 vCPU-minutes."]}}